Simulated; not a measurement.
{"formula": "La", "space_group": "P6_3/mmc", "property": "relaxed structure and ground state", "method": {"name": "LAK", "program": "VASP 6.6.1", "in_general": "The crystal is relaxed with density functional theory in VASP, a plane-wave PAW code, using LAK, a meta-GGA functional, with spin. DFT starts from a learned potential's guess (PET-MAD or PET-OMat) where that lies near the starting structure, and from the starting structure too where the guess goes far. A few collinear magnetic orders are tried wherever a moment survives, and the relaxation keeps the starting symmetry unless such an order lowers it. All this is at 0 K, for perfectly ordered crystals, without zero-point energy, spin–orbit coupling, a Hubbard U or long-range dispersion forces. VASP gives the energies, forces and stresses, and our own optimiser moves the atoms and the cell, with the stress corrected for the finite cutoff."}, "values": {"volume_Å3_per_atom": 42.93, "density_g_per_cm3": 5.37, "formation_energy_eV_per_atom": 0.0, "band_gap_eV": 0.0, "magnetic_order": "antiferromagnetic", "net_spin_moment_μB_per_formula_unit": 0.0, "largest_atomic_spin_moment_μB": 0.48}, "structure": {"cell": {"a": 3.917, "c": 12.924}, "sites": [["La", "2a", 0, 0, 0], ["La", "2c", "1/3", "2/3", 0.25]], "relaxed_in": "LAK", "starting_structure": "a measured one from the Crystallography Open Database", "before_relaxation": {"space_group": "P6_3/mmc", "cell": {"a": 3.77, "c": 12.159}, "sites": [["La", "2a", 0, 0, 0], ["La", "2c", "1/3", "2/3", 0.25]]}}, "measured": ["Measured at an unlisted temperature: a = 3.770 Å and c = 12.159 Å (Wyckoff, Crystal Structures, volume 1, 1963; COD 9008525). The relaxed volume is 14.7% larger."], "notes_on_the_results": {"notes": ["Relaxed La: space group P6_3/mmc, 4 atoms in the primitive cell, 42.93 Å³ per atom, 5.37 g/cm³", "Neighbours: La1 has 12 La (6 at 3.92 and 6 at 3.94 Å) [cuboctahedron]. La2 has 12 La (6 at 3.92 and 6 at 3.94 Å) [anticuboctahedron].", "Formation energy: 0.000 eV per atom, from double hcp La (space group P6_3/mmc, antiferromagnetic in LAK, unlike the real metal).", "Magnetism: antiferromagnetic, with no net moment. Spins are parallel out to 6.78 Å, and opposed in all of the La2–La2 pairs at 6.85 Å and in none at 7.83 Å. The spins form alternating (001) layers, 6.5 Å apart. The moments within atomic spheres, whose radii are about 0.4 of each atom's shortest bond and so grow with it, are La2 ±0.48 μB.", "This is the lowest state found from five collinear starts. On the structure relaxed from parallel spins, rougher runs with fewer k-points give the states these energies in meV per magnetic atom, by the share of La2–La2 pairs that are opposed: this order (half at 6.79 Å), −130; 1/4 at 6.79 Å (0.3 μB on La), −78; parallel (0.2 μB on La), 0; no moments, +34. With each relaxed and with the full k-points, this state lies 119 meV per magnetic atom below parallel spins. The atoms that count as magnetic here are half of the La.", "Band gap (LAK): none, so it is a metal. The density of states at the Fermi level, averaged over about 0.1 eV, is 1.44 per eV per atom."]}, "run_times": {"this_calculation": ["VASP, LAK single point, 9 runs (light settings): from 68 s (4 atoms, 192 k-points) to 88 min (8 atoms, 96 k-points, spin-polarised) on 4 vCPUs, summing to 2.6 h.", "The learned potential PET-OMat, finite-difference Hessian to precondition DFT's relaxation, 6 runs (4 atoms): 7 to 17 s each on 4 vCPUs (AMD EPYC), summing to 59 s.", "VASP, LAK relaxation, 6 runs (4 atoms, spin-polarised): from 7.0 min (192 k-points, 4 steps) to 13 min (980 k-points, 4 steps) on 16 vCPUs, summing to 59 min.", "VASP, LAK single point with band energies (4 atoms, 980 k-points, bands at 78 k-points, spin-polarised): 5.7 min on 16 vCPUs (AMD EPYC).", "Together these used 28 vCPU-hours."]}}